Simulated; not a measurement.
{"formula": "MgPdZnGa2", "space_group": "P2_1/m", "property": "Bader charges", "method": {"name": "r²SCAN, with Bader's analysis of the density", "program": "our DFT code", "known_error": "In our tests on over 100 crystals, our DFT code's and VASP's mean charges of an element differed by 0.01 e in the median, and by about 0.3 e at most, in perchlorates, where our DFT code's match a calculation with all the electrons."}, "notes": ["Sites are numbered by element in the order of the structure's list, and are given only where an element's atoms differ by 0.05 e or more.", "A Bader charge is not an oxidation state: in a salt it's usually smaller, and in an alloy it also counts how the atoms share the space.", "Our own script averages the atoms' charges, and gives any maximum of the density on a bond between two like atoms of a non-metal or metalloid to those atoms.", "Electrons between the atoms, as in an electride, count as an atom's unless the density has a maximum there."], "structure": {"cell": {"a": 4.951, "b": 4.349, "c": 8.082, "beta": 104.84}, "sites": [["Mg", "2e", -0.0095, 0.25, 0.2333], ["Pd", "2e", 0.8082, 0.25, 0.8843], ["Zn", "2e", 0.8616, 0.25, 0.5467], ["Ga", "2e", 0.3406, 0.25, 0.9716], ["Ga", "2e", 0.3968, 0.25, 0.6254]], "relaxed_in": "r²SCAN", "starting_structure": "a calculated one from the Alexandria database"}, "values": {"mean_charges_e": {"Mg": 1.59, "Pd": -1.19, "Zn": -0.45, "Ga": 0.03}, "charges_of_unlike_sites_e": {"Ga1": 0.08, "Ga2": -0.02}, "mean_basin_volumes_Å3": {"Mg": 6.3, "Pd": 22.4, "Zn": 18.7, "Ga": 18.3}}, "ground_state": {"method": "r²SCAN", "program": "our DFT code", "energy_above_hull_meV_per_atom": 41, "magnetic_order": "none"}, "run_times": {"this_property": ["Our DFT code, r²SCAN single point with Bader charges (10 atoms, 528 k-points): 14 s on 16 vCPUs (AMD EPYC)."]}}